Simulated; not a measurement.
{"formula": "Rb2NiPu3O12", "space_group": "P-1", "property": "orbital make-up of the electronic states", "method": {"name": "r²SCAN+U (U = 2.4 eV on Ni and 1 eV on Pu), with Löwdin's projections of the states", "program": "dft", "known_error": "We haven't tested it with a U on an f shell, and without a U another choice of orbitals often changes a share by 10 to 60% of itself, and typically moves a centre by 0.1 eV, or by 0.3 for an early metal's d and 0.7 for a metal's p."}, "notes": ["The DFT code projects the states on free atoms' orbitals, made orthogonal by Löwdin's method, and our own script averages over energy, so counts and shares are approximate.", "A shell's centre is the mean energy of the middle 80% of its filled states, over all its element's atoms, and its marks are the means around their 10% and 90% points. Its count includes its share of the bonds, so a formally empty shell has one too.", "What a shell has below the lowest energy that is counted, as in the 2s bands of N, O and F, is left out, so its count can be short.", "Energies are from the valence-band top, and states are counted down to −12 eV, or −17 for Rb 4p. A shell may have gaps between its marks, so its centre is a mean and needn't be a level. Weight in a distant band can pull a mark far out, and the centre too.", "The U lowers the filled states of the shell that it acts on and raises the empty ones, so these figures depend on its size.", "In reality the 5f states of Pu are much changed by spin–orbit coupling and by correlation, which are left out, so their figures are only a rough guide.", "The shares of the highest filled and the lowest empty state are means over any states that are degenerate with them. Those within 0.3 eV can differ, since a flatter band nearby can outweigh that state.", "The rest of the states lies in shells that aren't named, such as most elements' outer s, or in no orbital, as between the atoms. Most metals' empty p shells aren't projected on, so their neighbours' counts and shares take in part of that weight.", "The d shell of Pu is wide enough to take in part of the neighbours' states, so its weight in the filled states can be too high.", "These states are calculated without spin–orbit coupling, which would split Rb 4p.", "The remaining notes are on the crystal's structure and ground state.", "In our tests on oxides, the gap in r²SCAN with a U missed measured ones by 0.5 eV on average, and was about as often too wide as too narrow.", "With spin–orbit coupling a gap in r²SCAN+U is usually too narrow, so it needn't be nearer the real one than the gap without.", "r²SCAN+U can choose the wrong magnetic order, or give one to a crystal that really has none.", "With a U, an order of the d orbitals can distort a crystal far more than it really does."], "caution": "The crystal's structure or ground state is in some doubt; see the notes after the results.", "structure": {"cell": {"a": 7.227, "b": 7.304, "c": 7.323, "alpha": 65.17, "beta": 64.91, "gamma": 65.2}, "sites": [["Rb", "2i", 0.3673, 0.3822, 0.358], ["Ni", "1a", 0, 0, 0], ["Pu", "1b", 0, 0, 0.5], ["Pu", "1c", 0, 0.5, 0], ["Pu", "1d", 0.5, 0, 0], ["O", "2i", 0.0441, 0.0719, 0.6902], ["O", "2i", 0.0542, 0.6611, 0.6944], ["O", "2i", 0.0693, 0.69, 0.0501], ["O", "2i", 0.3029, 0.9367, 0.3541], ["O", "2i", 0.3171, 0.9503, 0.9239], ["O", "2i", 0.3328, 0.3194, 0.9356]], "relaxed_in": "r²SCAN+U (U = 2.4 eV on Ni and 1 eV on Pu)", "starting_structure": "a calculated one from the Alexandria database"}, "values": {"filled_shells": {"Rb 4p": {"electrons_per_atom": 6.0, "centre_eV": -9.76, "lower_mark_eV": -9.8, "upper_mark_eV": -9.7}, "Ni 3d": {"electrons_per_atom": 8.1, "centre_eV": -3.01, "lower_mark_eV": -5.4, "upper_mark_eV": -1.3}, "Pu 6d": {"electrons_per_atom": 1.6, "centre_eV": -3.75, "lower_mark_eV": -5.0, "upper_mark_eV": -2.2}, "Pu 5f": {"electrons_per_atom": 4.8, "centre_eV": -2.17, "lower_mark_eV": -3.8, "upper_mark_eV": -0.8}, "O 2p": {"electrons_per_atom": 4.5, "centre_eV": -2.72, "lower_mark_eV": -4.6, "upper_mark_eV": -0.8}}, "shares_within_0.3_eV_of_the_valence_band_top_percent": {"Pu 5f": 52, "O 2p": 42, "Ni 3d": 1, "Pu 6d": 1, "the rest": 4}, "shares_within_0.3_eV_of_the_conduction_band_bottom_percent": {"Pu 5f": 79, "O 2p": 16, "Pu 6d": 1, "the rest": 4}, "shares_of_the_highest_filled_state_percent": {"Pu 5f": 51, "O 2p": 43, "Ni 3d": 2, "the rest": 5}, "shares_of_the_lowest_empty_state_percent": {"Pu 5f": 86, "O 2p": 11, "the rest": 3}, "other_spins_edge_below_the_valence_band_top_eV": 0.36, "other_spins_edge_above_the_conduction_band_bottom_eV": 0.35, "top_and_bottom_have_opposite_spins": false}, "ground_state": {"method": "r²SCAN+U", "program": "dft", "energy_above_hull_meV_per_atom": 82, "magnetic_order": "ferromagnetic"}, "notes_on_the_results": {"notes": ["The highest energy at which Rb 4p holds most of the states is −9.70 eV, and the next band begins 3.65 eV above that.", "The remaining notes are on the crystal's structure and ground state.", "The crystal's relaxation began in space group R-3m with 18 atoms in the primitive cell, and didn't keep that symmetry.", "The ground state's moments on plutonium are the spins alone, without the orbital moments that spin–orbit coupling brings. The real moments on plutonium, and their order, may be quite different, or they may vanish.", "The electrons with a U may settle in several states, and this is the lowest that a search found in this cell."]}, "run_times": {"this_property": ["r²SCAN+U single point with density of states (18 atoms, 4×4×4 k-mesh, 9×9×9 k-mesh for the density of states, spin-polarised): 12 min on 16 vCPUs (Intel Xeon)."]}}